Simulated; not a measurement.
{"formula": "Ca3Ir4Ga7", "space_group": "C2/m", "property": "optical response and colour of a metal", "method": {"name": "r²SCAN", "program": "dft", "known_error": "In our tests on 21 metals, its reflectance near 633 nm missed the measured one by 4 percentage points in the median, but by 19 to 28 in copper, TiN and AuAl₂, and in an earlier test by 38 in VN."}, "notes": ["The spectrum is that of independent particles, without local fields or spin–orbit coupling. The free electrons' damping isn't calculated, but taken as 0.1 eV. The transitions between bands are smeared by 0.1 eV, and their lifetimes, which would smooth peaks and dips, are left out.", "A reflectance is a flat surface's at normal incidence, and the colour is that of its mirror reflection in daylight. They and ε are means over polarisations. The film is free-standing and has that mean ε, and the sunlight is AM1.5G. The sphere is far smaller than the wavelength, and a value for a range is a mean over photon energy.", "The lowest plasmon is taken as the first energy at which ε₁ rises through zero with an ε₂ under 2, or under 5 if that zero is sharp. The strongest peak of energy loss can lie far higher. Over 8 eV ε₁ often grazes zero, so the plasmon can be many eV wide, and another zero could have counted. Its energy hasn't been tested against measurement."], "structure": {"cell": {"a": 15.709, "b": 4.26, "c": 9.281, "beta": 124.55}, "sites": [["Ca", "2a", 0, 0, 0], ["Ca", "4i", 0.3068, 0, 0.2985], ["Ir", "4i", 0.1133, 0, 0.8258], ["Ir", "4i", 0.3402, 0, 0.7154], ["Ga", "2c", 0, 0, 0.5], ["Ga", "4i", 0.1633, 0, 0.4252], ["Ga", "4i", 0.3139, 0, 0.9659], ["Ga", "4i", 0.4984, 0, 0.2738]], "relaxed_in": "r²SCAN", "starting_structure": "a calculated one from the Alexandria database"}, "values": {"unscreened_plasma_energy_of_free_electrons_eV": 3.85, "least_unscreened_plasma_energy_over_polarisations_eV": 2.84, "polarisation_of_plasmon_and_onset": "in the direction in which the crystal conducts best", "lowest_plasmon_eV": 14.36, "interband_onset_eV": null, "reflectance_percent": {"450 nm": 55, "550 nm": 55, "633 nm": 61, "650 nm": 62}, "permittivity_at_633_nm": {"ε1": -7.3, "ε2": 18}, "interband_ε2": {"0.5 eV": 68, "0.75 eV": 58, "1 eV": 40, "1.25 eV": 30, "1.5 eV": 27, "2 eV": 17, "3 eV": 11, "5 eV": 6.4}, "plasmonic_quality_−ε1/ε2_at_633_nm": 0.4, "colour_CIELAB": {"L*": 80, "a*": 3, "b*": 1, "C*": 3}, "sunlight_absorbed_by_an_opaque_piece_percent": 38, "daylight_through_a_10_nm_film_percent": 26, "width_of_hyperbolic_range_eV": 0.0, "absorption_of_a_small_sphere_in_water_um2_per_um3": {"400 to 700 nm": 18, "700 to 1350 nm": 4.8}, "mean_interband_ε2_from_800_to_2500_nm": 43}, "ground_state": {"method": "r²SCAN", "program": "dft", "energy_above_hull_meV_per_atom": 81, "magnetic_order": "none"}, "notes_on_the_results": {"notes": ["The free electrons' plasma energy is 3.85 eV (5.1 along b, 3.3 nearly perpendicular to the bc plane and 2.8 at 8° from c). The plasmon is given for light polarised in the direction in which the crystal conducts best. That polarisation's ε₁ first rises through zero at 3.84 eV, but with an ε₂ of 6.3 that is too damped to count as a plasmon. The lowest zero that is sharp, or has little loss, is the plasmon at 14.36 eV.", "For light polarised in the direction in which the crystal conducts best, the ε₂ of the transitions between bands is already over 1 at 0.3 eV, the lowest energy that is looked at, so no onset is given. A clear window, in which it stays under 1 just above the plasmon, is looked for only where the plasmon lies under 5 eV.", "At 633 nm, by axis, ε is −12 + 19i at 3° from a, −7.3 + 16i along b and −2.9 + 20i nearly perpendicular to the ab plane. Depending on the polarisation, the reflectance runs from 56 to 67%, a contrast of 10 points by the unrounded values.", "The absorption of a small sphere of it in water has no strong, clear peak between 0.5 and 5 eV, but rises to 70 μm² per μm³ by 5 eV. The sphere's plasmon needs ε₁ near −3.5 and a small ε₂.", "From 5.09 eV to 5.82 eV, ε₁ is negative for one polarisation and positive for another, and that is the widest of several such stretches. But to count as hyperbolic it has to be larger in size than ε₂ in both, and no such range is 0.05 eV wide. Within that stretch it comes nearest at 5.48 eV, where ε is −0.97 + 6.4i at 50° from c and 0.63 + 5.9i at 16° from a."]}, "run_times": {"this_property": ["r²SCAN single point with independent-particle optics (14 atoms, 240 k-points, 120-point k-mesh for the optics, 207 bands, k·p interpolation between the k-points): 2.1 min on 16 vCPUs (Intel Xeon)."]}}